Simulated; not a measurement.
{"formula": "Ni2Zn2Al", "space_group": "Imma", "property": "Bader charges", "method": {"name": "r²SCAN, with Bader's analysis of the density", "program": "our DFT code", "known_error": "In our tests on over 100 crystals, our DFT code's and VASP's mean charges of an element differed by 0.01 e in the median, and by about 0.3 e at most, in perchlorates, where our DFT code's match a calculation with all the electrons."}, "notes": ["Sites are numbered by element in the order of the structure's list, and are given only where an element's atoms differ by 0.05 e or more.", "A Bader charge is not an oxidation state: in a salt it's usually smaller, and in an alloy it also counts how the atoms share the space.", "Our own script averages the atoms' charges, and gives any maximum of the density on a bond between two like atoms of a non-metal or metalloid to those atoms.", "Electrons between the atoms, as in an electride, count as an atom's unless the density has a maximum there."], "structure": {"cell": {"a": 4.087, "b": 5.296, "c": 12.253}, "sites": [["Ni", "8h", 0, 0.0016, 0.1694], ["Zn", "4e", 0, 0.25, 0.347], ["Zn", "4e", 0, 0.25, 0.9988], ["Al", "4e", 0, 0.25, 0.6641]], "relaxed_in": "r²SCAN", "starting_structure": "a calculated one from the Alexandria database"}, "values": {"mean_charges_e": {"Ni": -0.99, "Zn": 0.11, "Al": 1.75}, "charges_of_unlike_sites_e": {"Zn1": 0.07, "Zn2": 0.15}, "mean_basin_volumes_Å3": {"Ni": 15.0, "Zn": 14.4, "Al": 7.5}}, "ground_state": {"method": "r²SCAN", "program": "our DFT code", "energy_above_hull_meV_per_atom": 62, "magnetic_order": "none"}, "run_times": {"this_property": ["Our DFT code, r²SCAN single point with Bader charges (10 atoms, 648 k-points): 36 s on 4 vCPUs (AMD EPYC)."]}}